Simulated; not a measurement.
{"formula": "IrPdCuSn", "space_group": "F-43m", "property": "Bader charges", "method": {"name": "r²SCAN, with Bader's analysis of the density", "program": "our DFT code", "known_error": "In our tests on over 100 crystals, our DFT code's and VASP's mean charges of an element differed by 0.01 e in the median, and by about 0.3 e at most, in perchlorates, where our DFT code's match a calculation with all the electrons."}, "notes": ["A Bader charge is not an oxidation state: in a salt it's usually smaller, and in an alloy it also counts how the atoms share the space.", "Our own script averages the atoms' charges, and gives any maximum of the density on a bond between two like atoms of a non-metal or metalloid to those atoms.", "Electrons between the atoms, as in an electride, count as an atom's unless the density has a maximum there.", "The values leave out spin–orbit coupling."], "structure": {"cell": {"a": 6.231}, "sites": [["Ir", "4a", 0, 0, 0], ["Pd", "4b", 0.5, 0.5, 0.5], ["Cu", "4c", 0.25, 0.25, 0.25], ["Sn", "4d", 0.75, 0.75, 0.75]], "relaxed_in": "r²SCAN", "starting_structure": "a calculated one from the Alexandria database"}, "values": {"mean_charges_e": {"Ir": -0.88, "Pd": -0.35, "Cu": 0.28, "Sn": 0.94}, "mean_basin_volumes_Å3": {"Ir": 19.3, "Pd": 15.9, "Cu": 11.1, "Sn": 14.3}}, "ground_state": {"method": "r²SCAN", "program": "our DFT code", "energy_above_hull_meV_per_atom": 64, "magnetic_order": "none"}, "run_times": {"this_property": ["Our DFT code, r²SCAN single point with Bader charges (4 atoms, 15×15×15 k-mesh): 16 s on 4 vCPUs (AMD EPYC)."]}}